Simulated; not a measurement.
{"formula": "KBS2", "space_group": "R-3c", "property": "dielectric response", "method": {"name": "r²SCAN perturbation theory, at 0 K", "program": "dft", "known_error": "In our tests against measurements, in r²SCAN, electronic permittivities of main-group and closed-shell compounds were typically 4% too high (65 crystals), and static ones under 20 were 4% off (85, mostly measured at room temperature)."}, "notes": ["The indices and the reflectance, at normal incidence, hold well below the gap and above the vibrations, and the polarisability is by Clausius and Mossotti's relation. A single permittivity is a mean over directions, and the single index and the reflectance follow from the mean electronic permittivity. The principal indices are listed lowest first, and the birefringence is their spread.", "Tensors have x along a and y in the plane of a and b, and a Born tensor is that of the atom at its site's listed position, with a row for each direction of the field. An element's sites are numbered in the structure's order.", "The listed frequencies are harmonic, at Γ and transverse, with each degenerate set given once. Stability away from Γ wasn't calculated.", "The remaining notes are on the crystal's structure and ground state.", "The gap in r²SCAN is typically 20 to 30% too narrow, by our tests."], "values": {"static_permittivity": 6.19, "electronic_permittivity": 3.35, "ionic_permittivity": 2.85, "refractive_index": 1.83, "principal_refractive_indices": [1.593, 1.937, 1.937], "birefringence": 0.344, "reflectance_below_the_gap": 0.086, "electronic_polarisability_Å3_per_formula_unit": 10.4, "static_permittivity_tensor": [[6.78, 0, 0], [0, 6.78, 0], [0, 0, 5.03]], "electronic_permittivity_tensor": [[3.75, 0, 0], [0, 3.75, 0], [0, 0, 2.54]], "born_charges_e": [{"site": "K", "mean": 1.23, "tensor": [[1.09, 0, 0], [0, 1.47, 0.05], [0, -0.02, 1.12]]}, {"site": "B", "mean": 1.43, "tensor": [[2.61, 0, 0], [0, 1.63, -0.04], [0, -0.01, 0.04]]}, {"site": "S1", "mean": -1.59, "tensor": [[-2.81, 0, 0], [0, -1.07, -0.03], [0, 0.02, -0.89]]}, {"site": "S2", "mean": -1.06, "tensor": [[-0.93, 0, 0], [0, -1.99, -0.05], [0, -0.03, -0.28]]}], "infrared_active_frequencies_cm-1": [45, 63, 78, 91, 100, 119, 122, 136, 143, 196, 246, 281, 392, 432, 479, 784, 881, 903], "permittivity_that_each_adds": [0.34, 0.18, 0.04, 0.61, 0.06, 0.16, 0.02, 0.41, 0.71, 0.05, 0.01, 0.0, 0.0, 0.0, 0.0, 0.0, 0.23, 0.03], "other_optical_frequencies_cm-1": [38, 51, 64, 72, 83, 90, 96, 111, 119, 124, 128, 131, 144, 199, 245, 280, 314, 314, 398, 430, 430, 430, 478, 784, 886, 896, 943, 952], "highest_polar_longitudinal_frequency_cm-1": 930}, "structure": {"cell": {"a": 15.622, "c": 8.484}, "sites": [["K", "18e", 0.4509, 0, 0.25], ["B", "18e", 0.1152, 0, 0.25], ["S", "18e", 0.2285, 0, 0.25], ["S", "18e", 0.8806, 0, 0.25]], "relaxed_in": "r²SCAN", "starting_structure": "a measured one from the Crystallography Open Database"}, "ground_state": {"method": "r²SCAN", "program": "dft", "energy_above_hull_meV_per_atom": 0, "magnetic_order": "none"}, "notes_on_the_results": {"notes": ["Of the 2.85 that the ions add to the mean permittivity, 0.71 comes from the vibration at 143 cm⁻¹ (kinetic energy 72% K and 26% S), 0.61 from that at 91 cm⁻¹ (78% K and 19% S) and 0.41 from that at 136 cm⁻¹ (52% K and 46% S). The lowest vibration that adds 0.1 or more is at 45 cm⁻¹ (50% K and 46% S), and adds 0.34. The polar vibrations' mean frequency, weighted by what each adds and taken over inverse squares, is 87 cm⁻¹.", "The lowest optical vibration's kinetic energy is 68% S, 19% K and 13% B, and the highest one's 86% B and 14% S.", "The structure's symmetry forbids piezoelectricity."]}, "run_times": {"this_property": ["r²SCAN DFPT Γ-point phonons, permittivity and Born charges with their ground state (24 atoms, 3×3×3 k-mesh, further k-points of its own for the field's response): 48 s on 16 vCPUs (AMD EPYC)."]}}